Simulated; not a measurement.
{"material": "amorphous SiO₂/largely crystalline HfO₂ with an oxide layer of 50% Mo and 50% Ta", "family": "dipole layers between amorphous silica and largely crystalline hafnia", "design": {"dopant": "Mo", "codopant": "Ta", "share": 50}, "added_cations_1e14_per_cm2": {"Mo": 3.63, "Ta": 3.63}, "method": "Learned potentials made this structure. NEP89 quenched the two films, and PET-MAD relaxed them, and then, with every mass set to 25 u, melted the middle of the stack at 5000 K, held it at 3200 K for 4.5 ps, cooled it to 1400 K in 9 ps and then to 100 K, and relaxed it. r²SCAN at 500 eV (PAW, Γ point, dipole correction) then relaxed it for up to 12 steps, towards 0.12 eV/Å. Atoms tagged 0 stayed where the potentials put them, and those tagged 2 moved as one body. The undoped stacks' and crystalline oxides' values were calculated beforehand in the DFT code, with the same PAW files. A threshold shift is the vacuum step of a blank, which is the same stack with a layer of HfO₂, less this stack's.", "check_against_measurements": "This method missed its check: for six elements, differences between mean shifts were 0.32 V off, where 0.25 was allowed and predicting no change gives 0.44. That supports a large change's direction, and not its size. The other quantities are unchecked. No measured shift was compared for Mo.", "limits": "There is no silicon channel, gate metal or fixed charge, and the layer was put at the interface by hand. The potentials have no explicit long-range electrostatics. PET-MAD's energies favour large dipoles more than r²SCAN's do, so it probably exaggerates differences between layers. The slab's free faces can set its gap. The melt's height is fixed by an assumed volume for each oxide, which the added thickness mostly repeats.", "note": "This is one small glass. Its step scatters from glass to glass by 0.6 to 1.2 V, depending on the layer, so only the mean of many is a prediction. A state's shares are as the DFT code divides it among the atoms, and another division would give other shares.", "zero_of_the_shifts": "The blank only adds HfO₂ to HfO₂, which should shift nothing, yet its vacuum step lies 0.26 ± 0.05 V from that of the stack with no layer, for an unknown cause. So the zero of these shifts is unsure by about that much, and those from the blank were mostly more negative than the measured ones.", "threshold_shift_of_all_cells_V": {"mean": -0.344, "standard_error": 0.074, "cells": 125, "mean_from_the_stack_with_no_layer": -0.078}, "r2SCAN": {"vacuum_step_hafnia_less_silica_eV": -0.954, "slab_gap_eV": 2.645, "highest_filled_state_shares": {"O": 0.94, "Si": 0.0, "Hf": 0.04, "Mo": 0.01, "Ta": 0.01}, "lowest_empty_state_shares": {"O": 0.39, "Si": 0.03, "Hf": 0.0, "Mo": 0.57, "Ta": 0.0}, "threshold_shift_V": -0.566, "largest_force_left_eV_per_angstrom": 0.092, "dopants": {"Mo": {"effective_coordination_number": 3.8, "oxygen_bond_angstrom": 1.779, "share_of_its_oxygens_on_Si": 0.18, "share_of_its_oxygens_on_Hf": 0.41}, "Ta": {"effective_coordination_number": 5.13, "oxygen_bond_angstrom": 1.951, "share_of_its_oxygens_on_Si": 0.0, "share_of_its_oxygens_on_Hf": 0.75}}, "Si_O_Si_bridges": 46, "oxygens_on_one_Si": 4, "O_O_bonds": 0}, "structure_from_the_learned_potentials": {"cell_angstrom": [10.5, 10.5, 30.0], "elements": "O Si O Si O O O Si O O Si Si O O Si Si O Si O Si O O O O O O Si O O Si Si O Si O O O O O O O O O Si O Si Si Si Si O O O O O O O O Si Si O O O O Si Si O O Si O O O O Si O O Hf O Hf O O O O O O O Hf Hf O Hf O O O O O O O O O O O Hf O Hf O O O Hf Hf O Hf O Hf O O O O Hf O O O O O Hf Hf Hf O Hf O Hf O O O O O Hf Hf O Hf Hf Hf O Hf O Hf O O O O O O O O Mo O Ta O O O O O O Ta Mo Ta Ta O O Mo O O O O O O Mo", "tags": "100110101110011100010110001110011100100000011001011110001000101100111110121121111111111222122111222222212111222122212121222111112221211222211122111111111111111111111111111111", "positions_angstrom": [[6.127, 1.618, 12.135], [8.084, 5.656, 6.451], [2.458, 1.23, 7.647], [1.33, 1.47, 11.875], [4.024, 6.124, 9.786], [4.621, 7.228, 5.356], [2.49, 3.139, 9.672], [8.967, 0.831, 7.036], [3.823, 7.46, 12.018], [5.717, 8.122, 10.215], [3.054, 3.462, 11.158], [7.81, 8.662, 6.653], [7.625, 8.585, 8.286], [7.014, 4.155, 11.337], [3.047, 6.386, 11.074], [6.559, 9.164, 9.347], [8.011, 5.58, 8.08], [2.859, 3.557, 5.618], [8.404, 7.239, 6.124], [7.382, 5.73, 11.709], [5.014, 1.647, 7.094], [8.219, 6.436, 10.515], [1.599, 2.53, 15.087], [6.356, 9.006, 6.021], [0.539, 3.223, 7.816], [4.599, 8.04, 7.82], [6.015, 2.836, 11.047], [9.425, 4.27, 10.08], [6.22, 6.687, 12.251], [5.016, 5.669, 5.77], [3.93, 6.607, 8.246], [7.28, 10.146, 10.373], [1.23, 7.393, 9.06], [2.602, 4.946, 11.678], [9.648, 1.973, 6.087], [4.716, 5.544, 7.348], [1.279, 0.642, 10.437], [10.43, 6.488, 8.804], [6.643, 5.344, 5.686], [5.637, 10.237, 8.609], [2.336, 6.854, 8.004], [2.965, 3.714, 7.23], [6.07, 1.26, 8.241], [8.8, 1.703, 10.658], [5.347, 7.974, 11.786], [10.417, 3.417, 6.297], [4.815, 8.59, 6.29], [8.553, 0.162, 11.158], [9.85, 0.458, 8.33], [9.757, 9.715, 10.699], [8.111, 0.039, 12.697], [2.792, 2.142, 12.079], [1.706, 7.135, 10.582], [3.967, 4.629, 5.023], [7.546, 1.38, 7.594], [0.984, 8.976, 8.895], [6.496, 0.222, 12.945], [3.644, 0.997, 6.505], [3.87, 9.921, 6.075], [9.304, 4.615, 6.066], [4.637, 3.605, 11.168], [1.226, 3.705, 5.315], [9.075, 5.7, 9.324], [9.488, 3.073, 11.17], [8.76, 9.914, 6.248], [3.258, 1.998, 5.258], [0.247, 10.254, 9.521], [5.632, 9.393, 12.503], [6.093, 2.247, 9.538], [8.339, 5.673, 13.067], [0.788, 0.749, 13.209], [2.073, 2.758, 8.182], [3.211, 7.061, 19.479], [3.212, 9.2, 23.155], [1.147, 4.054, 19.586], [9.705, 0.539, 19.014], [1.459, 8.086, 23.44], [1.841, 4.875, 17.865], [1.449, 5.32, 15.559], [7.057, 1.707, 19.49], [4.221, 3.663, 16.034], [1.286, 5.489, 20.969], [10.05, 9.706, 14.949], [1.542, 8.138, 21.352], [3.183, 9.013, 20.464], [3.49, 5.768, 20.986], [10.256, 8.583, 19.482], [10.21, 0.172, 24.543], [8.459, 4.27, 24.969], [4.958, 4.27, 24.977], [5.242, 2.536, 21.316], [8.461, 1.464, 24.918], [1.462, 9.524, 24.967], [4.755, 7.811, 21.348], [9.354, 4.144, 15.417], [3.128, 3.893, 20.185], [10.209, 9.2, 23.154], [8.458, 9.522, 24.969], [4.959, 6.713, 24.92], [3.211, 5.42, 24.545], [10.207, 1.423, 22.959], [3.212, 0.169, 24.546], [1.457, 6.714, 24.912], [2.175, 0.284, 19.85], [1.456, 1.466, 24.916], [3.344, 1.836, 20.738], [8.562, 1.834, 17.891], [4.187, 1.559, 18.931], [6.71, 0.17, 24.546], [3.212, 3.95, 23.154], [8.458, 2.834, 23.443], [6.65, 9.234, 20.11], [6.706, 3.951, 23.156], [3.211, 1.423, 22.963], [4.96, 9.521, 24.973], [8.232, 5.838, 18.003], [6.704, 6.674, 22.964], [8.532, 7.755, 21.319], [6.707, 9.202, 23.153], [1.295, 2.49, 21.209], [10.209, 6.672, 22.959], [8.458, 8.085, 23.443], [6.708, 5.419, 24.547], [9.886, 1.591, 20.794], [8.398, 2.824, 21.365], [10.402, 7.04, 20.702], [2.031, 2.42, 17.75], [6.14, 0.048, 16.426], [1.462, 4.272, 24.969], [3.211, 6.673, 22.962], [4.963, 1.464, 24.922], [5.419, 5.265, 20.988], [8.461, 6.711, 24.913], [6.654, 7.094, 20.648], [6.667, 3.727, 20.155], [10.211, 3.948, 23.154], [4.96, 8.083, 23.444], [1.461, 2.834, 23.442], [10.211, 5.42, 24.542], [3.852, 6.43, 16.727], [6.449, 0.574, 21.022], [8.522, 0.018, 21.099], [4.959, 2.833, 23.446], [6.708, 1.425, 22.962], [4.478, 0.005, 21.091], [10.294, 5.832, 18.85], [9.668, 1.581, 16.122], [8.937, 3.083, 12.757], [5.408, 3.96, 18.555], [1.447, 7.78, 17.066], [7.793, 5.441, 20.058], [0.741, 6.263, 16.978], [4.237, 0.568, 16.564], [6.0, 3.811, 16.835], [5.687, 6.74, 18.785], [6.825, 5.474, 16.544], [6.338, 0.294, 14.525], [7.962, 7.658, 18.71], [10.033, 2.924, 19.216], [5.503, 8.627, 16.812], [2.354, 3.651, 16.274], [4.45, 7.559, 17.83], [2.944, 0.634, 17.908], [8.554, 9.414, 19.369], [6.742, 2.007, 16.729], [0.528, 2.843, 11.503], [0.392, 0.642, 15.164], [7.87, 3.778, 18.101], [1.581, 0.128, 16.395], [3.534, 9.234, 18.428], [9.536, 6.52, 16.519], [6.73, 3.637, 14.606], [7.786, 10.286, 17.689], [8.307, 4.141, 14.097]]}, "structure_after_r2SCAN": {"cell_angstrom": [10.5, 10.5, 30.0], "elements": "O Si O Si O O O Si O O Si Si O O Si Si O Si O Si O O O O O O Si O O Si Si O Si O O O O O O O O O Si O Si Si Si Si O O O O O O O O Si Si O O O O Si Si O O Si O O O O Si O O Hf O Hf O O O O O O O Hf Hf O Hf O O O O O O O O O O O Hf O Hf O O O Hf Hf O Hf O Hf O O O O Hf O O O O O Hf Hf Hf O Hf O Hf O O O O O Hf Hf O Hf Hf Hf O Hf O Hf O O O O O O O O Mo O Ta O O O O O O Ta Mo Ta Ta O O Mo O O O O O O Mo", "tags": "100110101110011100010110001110011100100000011001011110001000101100111110121121111111111222122111222222212111222122212121222111112221211222211122111111111111111111111111111111", "positions_angstrom": [[6.122, 1.642, 12.048], [8.084, 5.656, 6.451], [2.458, 1.23, 7.647], [1.351, 1.52, 11.774], [4.03, 6.141, 9.788], [4.621, 7.228, 5.356], [2.541, 3.174, 9.646], [8.967, 0.831, 7.036], [3.833, 7.484, 12.009], [5.749, 8.139, 10.218], [3.092, 3.493, 11.139], [7.81, 8.662, 6.653], [7.625, 8.585, 8.286], [7.062, 4.176, 11.34], [3.054, 6.403, 11.079], [6.582, 9.186, 9.354], [8.011, 5.58, 8.08], [2.859, 3.557, 5.618], [8.404, 7.239, 6.124], [7.399, 5.764, 11.7], [5.014, 1.647, 7.094], [8.212, 6.477, 10.494], [1.341, 2.773, 14.843], [6.356, 9.006, 6.021], [0.539, 3.223, 7.816], [4.599, 8.04, 7.82], [6.04, 2.883, 11.004], [9.421, 4.307, 10.075], [6.218, 6.688, 12.249], [5.016, 5.669, 5.77], [3.93, 6.607, 8.246], [7.334, 10.187, 10.335], [1.23, 7.394, 9.059], [2.624, 4.961, 11.692], [9.648, 1.973, 6.087], [4.716, 5.544, 7.348], [1.322, 0.688, 10.342], [10.43, 6.488, 8.804], [6.643, 5.344, 5.686], [5.637, 10.237, 8.609], [2.336, 6.854, 8.004], [2.965, 3.714, 7.23], [6.07, 1.26, 8.241], [8.817, 1.757, 10.688], [5.36, 7.985, 11.784], [10.417, 3.417, 6.297], [4.815, 8.59, 6.29], [8.584, 0.209, 11.159], [9.85, 0.458, 8.33], [9.801, 9.768, 10.72], [8.103, 0.083, 12.683], [2.823, 2.15, 12.025], [1.711, 7.138, 10.577], [3.967, 4.629, 5.023], [7.546, 1.38, 7.594], [0.984, 8.976, 8.895], [6.484, 0.27, 12.878], [3.644, 0.997, 6.505], [3.87, 9.921, 6.075], [9.304, 4.615, 6.066], [4.672, 3.668, 11.142], [1.226, 3.705, 5.315], [9.069, 5.723, 9.323], [9.525, 3.125, 11.177], [8.76, 9.914, 6.248], [3.258, 1.998, 5.258], [0.263, 10.267, 9.506], [5.653, 9.411, 12.478], [6.101, 2.295, 9.495], [8.394, 5.751, 13.029], [0.693, 0.812, 13.054], [2.073, 2.758, 8.182], [2.979, 7.396, 19.158], [2.993, 9.613, 22.827], [0.929, 4.403, 19.232], [9.479, 0.887, 18.725], [1.241, 8.499, 23.112], [1.605, 5.213, 17.499], [1.223, 5.616, 15.19], [6.849, 2.059, 19.206], [4.004, 3.963, 15.705], [1.064, 5.844, 20.634], [9.894, 9.819, 14.813], [1.315, 8.506, 21.024], [2.97, 9.389, 20.165], [3.257, 6.122, 20.686], [10.051, 8.903, 19.129], [9.992, 0.586, 24.215], [8.24, 4.684, 24.641], [4.739, 4.683, 24.649], [5.025, 2.922, 20.999], [8.243, 1.878, 24.59], [1.243, 9.938, 24.639], [4.529, 8.194, 21.021], [9.209, 4.388, 15.539], [2.91, 4.266, 19.851], [9.99, 9.613, 22.826], [8.24, 9.935, 24.641], [4.74, 7.126, 24.592], [2.992, 5.833, 24.217], [9.988, 1.836, 22.63], [2.993, 0.582, 24.218], [1.238, 7.127, 24.584], [1.955, 0.653, 19.584], [1.237, 1.879, 24.588], [3.136, 2.222, 20.421], [8.318, 2.18, 17.614], [3.996, 1.888, 18.636], [6.491, 0.584, 24.217], [2.994, 4.364, 22.826], [8.239, 3.248, 23.115], [6.427, 9.599, 19.808], [6.487, 4.364, 22.828], [2.993, 1.836, 22.635], [4.742, 9.934, 24.644], [8.021, 6.195, 17.682], [6.486, 7.087, 22.635], [8.331, 8.177, 20.971], [6.488, 9.615, 22.825], [1.069, 2.879, 20.88], [9.991, 7.086, 22.631], [8.24, 8.499, 23.115], [6.49, 5.832, 24.219], [9.668, 1.974, 20.48], [8.196, 3.229, 21.04], [10.187, 7.384, 20.375], [1.828, 2.782, 17.484], [5.872, 0.357, 16.283], [1.244, 4.685, 24.641], [2.992, 7.087, 22.634], [4.744, 1.877, 24.594], [5.189, 5.646, 20.683], [8.242, 7.124, 24.585], [6.432, 7.471, 20.326], [6.456, 4.109, 19.852], [9.992, 4.362, 22.826], [4.741, 8.496, 23.116], [1.243, 3.248, 23.114], [9.992, 5.833, 24.214], [3.689, 6.703, 16.401], [6.233, 0.928, 20.729], [8.306, 0.393, 20.82], [4.74, 3.246, 23.118], [6.49, 1.838, 22.634], [4.263, 0.385, 20.796], [10.077, 6.168, 18.497], [9.33, 1.782, 15.761], [9.088, 3.168, 12.787], [5.14, 4.324, 18.276], [1.299, 8.063, 16.697], [7.584, 5.824, 19.766], [0.516, 6.584, 16.602], [3.951, 0.884, 16.251], [5.752, 4.147, 16.574], [5.462, 7.063, 18.481], [6.607, 5.785, 16.232], [6.259, 0.46, 14.427], [7.718, 7.999, 18.407], [9.807, 3.271, 18.874], [5.239, 8.94, 16.546], [2.128, 3.959, 15.941], [4.193, 7.84, 17.537], [2.715, 0.974, 17.634], [8.357, 9.753, 19.109], [6.467, 2.331, 16.52], [0.586, 2.903, 11.377], [0.137, 0.815, 14.952], [7.602, 4.132, 17.861], [1.288, 0.427, 16.25], [3.32, 9.579, 18.15], [9.312, 6.93, 16.204], [6.718, 3.811, 14.406], [7.554, 10.614, 17.456], [8.348, 4.244, 14.079]]}, "run_times": ["melt and quench of 2 cells with the learned potential PET-MAD, 64 runs (174 atoms): 3,138 to 5,772 s each on 4 vCPUs (AMD EPYC, Intel Xeon).", "r²SCAN relaxation, 128 runs (174 atoms): 139 to 947 s each on 16 vCPUs (AMD EPYC, Intel Xeon).", "HSE06 single point, 4 runs (174 atoms): 534 to 1,585 s each on 16 vCPUs (AMD EPYC, Intel Xeon)."]}